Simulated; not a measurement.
{"formula": "Hf2NiZnN", "space_group": "P4/nmm", "property": "Bader charges", "method": {"name": "r²SCAN, with Bader's analysis of the density", "program": "our DFT code", "known_error": "In our tests on over 100 crystals, our DFT code's and VASP's mean charges of an element differed by 0.01 e in the median, and by about 0.3 e at most, in perchlorates, where our DFT code's match a calculation with all the electrons."}, "notes": ["Sites are numbered by element in the order of the structure's list, and are given only where an element's atoms differ by 0.05 e or more.", "A Bader charge is not an oxidation state: in a salt it's usually smaller, and in an alloy it also counts how the atoms share the space.", "Our own script averages the atoms' charges, and gives any maximum of the density on a bond between two like atoms of a non-metal or metalloid to those atoms.", "Electrons between the atoms, as in an electride, count as an atom's unless the density has a maximum there.", "The values leave out spin–orbit coupling."], "values": {"mean_charges_e": {"Hf": 1.73, "Ni": -1.4, "Zn": -0.05, "N": -2.0}, "charges_of_unlike_sites_e": {"Hf1": 1.59, "Hf2": 1.87}, "mean_basin_volumes_Å3": {"Hf": 13.2, "Ni": 16.5, "Zn": 12.7, "N": 13.3}}, "structure": {"origin_choice": 2, "cell": {"a": 3.417, "c": 11.783}, "sites": [["Hf", "2c", 0.25, 0.25, 0.2245], ["Hf", "2c", 0.25, 0.25, 0.5925], ["Ni", "2c", 0.25, 0.25, 0.8418], ["Zn", "2a", 0.75, 0.25, 0], ["N", "2c", 0.25, 0.25, 0.4086]], "relaxed_in": "r²SCAN", "starting_structure": "a calculated one from the Alexandria database"}, "ground_state": {"method": "r²SCAN", "program": "our DFT code", "energy_above_hull_meV_per_atom": 93, "magnetic_order": "none"}, "run_times": {"this_property": ["Our DFT code, r²SCAN single point with Bader charges (10 atoms, 600 k-points): 60 s on 4 vCPUs (Intel Xeon)."]}}